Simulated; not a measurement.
{"reaction": "SiMe(OMe)3 + HF → SiMeF(OMe)2 + MeOH", "what": "Exchange of OMe in trimethoxy(methyl)silane with HF, in the gas", "ligands": {"Me": "methyl", "OMe": "methoxo"}, "about": "Each species is calculated as one uncharged molecule in vacuum, in its lowest form found, whatever its form in a real solid, liquid or vapour. Molecules are chosen to fill series, and some have never been made.", "series": ["Exchange of X in SiMeX3 with HF, in the gas", "Exchange of OMe in Si(OMe)3Z with HF, in the gas", "Exchange of OMe in SiMe(OMe)3 with a co-reactant, in the gas"], "method": {"program": "The DFT code, in Gaussian basis sets, with all electrons and scalar relativity (X2C).", "structures": "Shapes, conformers and spins were searched with the learned potential OrbMol-v2. The lowest few of each spin were then relaxed in PBE0-D3(BJ), which also gave the harmonic vibrations. That used x2c-TZVPPall on C and H, and the energies' basis on other atoms.", "energies": "Single points on those structures, each with a search for lower electronic states, in x2c-TZVPPall (quadruple zeta from K on) with added diffuse functions, and with no counterpoise correction. Open shells are unrestricted, and so is a singlet where that lowers it. Each species has the spin that is lowest in ωB97M-V, which is the main method. ωB97M(2) is a double hybrid.", "CCSD(T)": "On restricted Hartree–Fock orbitals, in x2c-TZVPPall, plus MP2's change on going to x2c-QZVPPall with added diffuse functions. Hf to Hg instead have cc-pwCVTZ-PP and cc-pwCVQZ-PP, with core potentials. The valence is correlated, with any shells just under it, and the rest is frozen. It isn't extrapolated to a complete basis.", "thermal_terms": "An ideal gas at 1 bar, of rigid rotors with PBE0-D3(BJ)'s unscaled harmonic vibrations. The entropy of modes under about 100 cm⁻¹ is damped by Grimme's formula. Only one conformer counts, so entropies and free energies of floppy molecules are rough. All the methods share these terms, and the spin–orbit shift.", "charges_and_bond_orders": "Intrinsic charges and spin populations come from the DFT code's own form of intrinsic atomic orbitals, and bond orders are Wiberg–Mayer indices in similar orbitals.", "spin_orbit_coupling": "Only degenerate radicals' first-order lowering is counted, from their PBE0 orbitals, or for a free atom from the DFT code's built-in PBE atom."}, "check_against_measurements": "This reaction counts as unchecked, as the check had too few cases like it. On 30 measured exchange enthalpies (nearly all the mean, per ligand, of replacing all of a centre's halides, methyls or hydrides with HF or water), ωB97M-V is off by a mean of 5 kJ/mol (11%), and passes the marks that were set beforehand.", "check_of_the_search": "Of 139 random reactions that were searched again, with 2.5 times the effort and other random starts, 0 of 263 species and 2 of 32 saddles came out over 4 kJ/mol lower. The largest fall in a barrier was 41 kJ/mol (13%). The reaction enthalpies moved by a mean of 0.1 kJ/mol (0.04%). That leaves out 1 whose repeat hadn't ended.", "products_less_reactants": {"enthalpy_at_298_K_kJ_per_mol": {"ωB97M-V": -42.7, "PBE0-D3(BJ)": -41.6, "r²SCAN-D4": -45.5, "ωB97M(2)": -41.9, "CCSD(T)": -41.0}, "agreement": "The 5 values agree on its sign. They span 5 kJ/mol, or 11% of ωB97M-V's.", "its_parts_kJ_per_mol": {"ωB97M-V electronic energy": -45.7, "spin–orbit shift": 0.0, "PBE0-D3(BJ) zero-point energy": 6.2, "heating to 298 K": -3.3}, "PBE0-D3(BJ)_entropy_at_298_K_J_per_mol_K": 22, "ωB97M-V_Gibbs_energy_at_1_bar_kJ_per_mol": {"298 K": -49, "500 K": -55, "700 K": -60}, "D3(BJ)_dispersion's_part_of_PBE0's_value_kJ_per_mol": 7.0}, "barrier": {"path": "One step, in the reactant's spin, in which one molecule of the co-reactant binds to the centre, and passes a hydrogen to the leaving ligand's donor atom. No other mechanism was searched, and one may be faster. Any complex of the two reactants isn't calculated here. Where a Lewis acid meets a base such as NH3 or H2O, the barrier from their complex can be higher by 100 kJ/mol or more.", "search": "It's the lowest found in 32 tries with the learned potential OrbMol-v2, refined in PBE0-D3(BJ). Only the potential's own saddle, which lies close by, was followed downhill to both sides.", "check_against_measurements": "This kind of step is unchecked, as the check had no such case. A check on 9 measured activation energies (of β-hydride elimination from alkyls of B, Al and Ga, and of the decay of SiH4, Si2H6 and GeH4) missed its marks, as only 5 gave a saddle in PBE0. With ωB97M-V added for such saddles, 9 of the same cases give one, and ωB97M-V is off by a mean of 10 kJ/mol (6.3%), and most on Si2H6, whose saddle lies under its products. Its changes between like molecules are 83% off, and too few are clear for a verdict.", "from_the_separate_reactants_to_the_saddle_without_tunnelling": {"enthalpy_at_298_K_kJ_per_mol": {"ωB97M-V": 48.1, "PBE0-D3(BJ)": 49.6, "r²SCAN-D4": 40.4, "ωB97M(2)": 53.5, "CCSD(T)": 58.7}, "agreement": "The 5 values agree on its sign. They span 18 kJ/mol, or 38% of ωB97M-V's.", "its_parts_kJ_per_mol": {"ωB97M-V electronic energy": 48.2, "spin–orbit shift": 0.0, "PBE0-D3(BJ) zero-point energy": 7.2, "heating to 298 K": -7.3}, "PBE0-D3(BJ)_entropy_at_298_K_J_per_mol_K": -164, "ωB97M-V_Gibbs_energy_at_1_bar_kJ_per_mol": {"298 K": 97, "500 K": 129, "700 K": 161}, "D3(BJ)_dispersion's_part_of_PBE0's_value_kJ_per_mol": -6.7}, "saddle_in_PBE0-D3(BJ)": {"imaginary_wavenumber_cm⁻¹": 413, "breaking": [{"bond": "F–H", "length_Å": 1.289, "order": 0.26}, {"bond": "Si–O", "length_Å": 1.819, "order": 0.48}], "forming": [{"bond": "O–H", "length_Å": 1.078, "order": 0.53}, {"bond": "Si–F", "length_Å": 2.043, "order": 0.26}], "moving_hydrogen's_intrinsic_charge_e": 0.43, "centre's_intrinsic_charge_e": 1.68, "atoms_Å": "Si 0.000 0.000 0.000; C 0.676 0.904 -1.465; H 1.656 0.512 -1.732; H 0.776 1.970 -1.248; H -0.006 0.817 -2.310; C 1.458 -1.448 1.761; O 1.408 -0.533 0.696; H 1.013 -2.406 1.481; H 2.504 -1.609 2.029; H 0.928 -1.076 2.647; C -2.101 -1.660 -0.630; O -0.827 -1.396 -0.093; H -2.890 -1.285 0.025; H -2.230 -1.203 -1.612; H -2.199 -2.742 -0.725; C 0.366 1.951 2.055; O -0.495 0.997 1.438; H -0.086 2.262 2.996; H 0.507 2.817 1.406; H 1.325 1.473 2.237; F -1.735 1.019 -0.353; H -1.312 1.337 0.823"}}, "rates": {"method": "Transition-state theory for this one path, with no tunnelling or recrossing, for a free precursor molecule in 100 Pa of the co-reactant. It's capped where the step or its reverse would outrun the collisions of hard spheres 5 Å across. Where the two bind by over about 90 kJ/mol, most of the precursor can be held as their complex, and reacts more slowly than this. It's the forward rate alone, in the high-pressure limit, so a small molecule at a reactor's pressure can be far slower, and a surface far faster. The rates aren't checked against measurements, and an error of 10 kJ/mol changes one 8-fold at 300 °C. The methods share their entropies, whose error can be tenfold too, and isn't in the spread.", "200 °C": {"log10_of_the_rate_per_s": {"ωB97M-V": -3.8, "PBE0-D3(BJ)": -4.0, "r²SCAN-D4": -3.0, "ωB97M(2)": -4.4, "CCSD(T)": -5.0}, "spread_across_methods_in_powers_of_ten": 2.0, "in_ωB97M-V": {"set_by": "the saddle", "ΔH_kJ_per_mol": 47, "log10_of_the_prefactor_of_exp(−ΔH/RT)_per_s": 1.3}}, "300 °C": {"log10_of_the_rate_per_s": {"ωB97M-V": -2.8, "PBE0-D3(BJ)": -2.9, "r²SCAN-D4": -2.1, "ωB97M(2)": -3.3, "CCSD(T)": -3.7}, "spread_across_methods_in_powers_of_ten": 1.7, "in_ωB97M-V": {"set_by": "the saddle", "ΔH_kJ_per_mol": 46, "log10_of_the_prefactor_of_exp(−ΔH/RT)_per_s": 1.4}}, "400 °C": {"log10_of_the_rate_per_s": {"ωB97M-V": -2.0, "PBE0-D3(BJ)": -2.2, "r²SCAN-D4": -1.4, "ωB97M(2)": -2.5, "CCSD(T)": -2.9}, "spread_across_methods_in_powers_of_ten": 1.4, "in_ωB97M-V": {"set_by": "the saddle", "ΔH_kJ_per_mol": 46, "log10_of_the_prefactor_of_exp(−ΔH/RT)_per_s": 1.5}}}, "species": [{"species": "SiMe(OMe)3", "name": "trimethoxy(methyl)silane", "formula": "C4H12O3Si", "spin": "singlet", "starts_relaxed": {"by the learned potential": 32, "by DFT, until clearly higher": 3}, "in_PBE0-D3(BJ)": {"bonds_to_the_centre": [{"ligand": "Me", "count": 1, "distances_Å": {"Si–C": 1.848}, "bond_order": 0.83, "relaxed_force_constant_N_per_m": 310, "ligand's_intrinsic_charge_e": -0.32}, {"ligand": "OMe", "count": 2, "distances_Å": {"Si–O": 1.631}, "bond_order": 0.77, "relaxed_force_constant_N_per_m": 478, "ligand's_intrinsic_charge_e": -0.46}, {"ligand": "OMe", "count": 1, "distances_Å": {"Si–O": 1.642}, "bond_order": 0.75, "relaxed_force_constant_N_per_m": 454, "ligand's_intrinsic_charge_e": -0.47}], "angles_degrees": {"C–Si–O": [107, 112, 114], "O–Si–O": [105, 108, 112]}, "centre's_charge_e": {"intrinsic": 1.7, "Bader": 3.17}, "dipole_moment_D": 1.15, "highest_filled_level_eV": -8.06, "orbital_gap_eV": 7.87, "zero_point_energy_kJ_per_mol": 434.5, "entropy_at_298_K_J_per_mol_K": 463, "strongest_harmonic_infrared_bands_[cm⁻¹,km/mol]": [[860, 162], [880, 150], [1147, 557], [1217, 284], [3018, 134]], "atoms_Å": "Si 0.000 0.000 0.000; C 1.064 1.033 -1.103; H 1.207 0.538 -2.064; H 2.045 1.200 -0.653; H 0.609 2.007 -1.292; C 1.672 -1.713 1.240; O 0.629 -1.469 0.326; H 1.789 -2.792 1.345; H 2.620 -1.298 0.883; H 1.450 -1.285 2.221; C -2.453 -1.039 -0.287; O -1.413 -0.225 -0.782; H -2.766 -0.725 0.714; H -3.304 -0.951 -0.962; H -2.144 -2.086 -0.242; C -0.746 2.000 1.637; O -0.221 0.706 1.466; H -1.716 2.111 1.141; H -0.067 2.764 1.244; H -0.882 2.178 2.704"}}, {"species": "HF", "name": "hydrogen fluoride", "formula": "HF", "smiles": "F", "spin": "singlet"}, {"species": "SiMeF(OMe)2", "name": "fluorodimethoxy(methyl)silane", "formula": "C3H9FO2Si", "spin": "singlet", "starts_relaxed": {"by the learned potential": 32, "by DFT, until clearly higher": 3}, "in_PBE0-D3(BJ)": {"bonds_to_the_centre": [{"ligand": "Me", "count": 1, "distances_Å": {"Si–C": 1.839}, "bond_order": 0.85, "relaxed_force_constant_N_per_m": 321, "ligand's_intrinsic_charge_e": -0.3}, {"ligand": "F", "count": 1, "distances_Å": {"Si–F": 1.603}, "bond_order": 0.64, "relaxed_force_constant_N_per_m": 490, "ligand's_intrinsic_charge_e": -0.57}, {"ligand": "OMe", "count": 1, "distances_Å": {"Si–O": 1.618}, "bond_order": 0.81, "relaxed_force_constant_N_per_m": 513, "ligand's_intrinsic_charge_e": -0.45}, {"ligand": "OMe", "count": 1, "distances_Å": {"Si–O": 1.629}, "bond_order": 0.78, "relaxed_force_constant_N_per_m": 484, "ligand's_intrinsic_charge_e": -0.46}], "angles_degrees": {"C–Si–F": [108], "C–Si–O": [109, 115], "F–Si–O": [107, 110], "O–Si–O": [108]}, "centre's_charge_e": {"intrinsic": 1.78, "Bader": 3.19}, "dipole_moment_D": 1.12, "highest_filled_level_eV": -8.39, "orbital_gap_eV": 8.18, "zero_point_energy_kJ_per_mol": 330.3, "entropy_at_298_K_J_per_mol_K": 420, "strongest_harmonic_infrared_bands_[cm⁻¹,km/mol]": [[834, 118], [879, 163], [908, 176], [1155, 444], [1220, 241]], "atoms_Å": "Si 0.000 0.000 0.000; C -0.095 -0.859 1.623; H -0.360 -1.908 1.488; H 0.865 -0.817 2.142; H -0.849 -0.393 2.259; F 1.122 -0.722 -0.890; C -1.765 0.535 -1.959; O -1.437 -0.093 -0.737; H -2.829 0.383 -2.141; H -1.562 1.608 -1.918; H -1.202 0.098 -2.788; C 1.698 2.052 0.426; O 0.415 1.572 0.091; H 1.943 1.834 1.470; H 2.468 1.614 -0.215; H 1.703 3.133 0.291"}}, {"species": "MeOH", "name": "methanol", "formula": "CH4O", "smiles": "CO", "spin": "singlet"}], "run_times": ["search over shapes, conformers and spins, with the learned potential OrbMol-v2, 4 runs (2 to 20 atoms): 10 to 67 s each on 4 vCPUs (AMD EPYC).", "PBE0-D3(BJ) relaxations and vibrations, in the DFT code, 2 runs (16 to 20 atoms): 43 to 64 s each on 8 vCPUs (AMD EPYC).", "single points in four functionals, with PBE0's charges and bond orders, in the DFT code, 3 runs (16 to 22 atoms): 39 to 94 s each on 8 vCPUs (AMD EPYC).", "PBE0-D3(BJ) relaxations and vibrations, in the DFT code, 2 runs (2 to 6 atoms): 4 to 16 s each on 4 vCPUs (AMD EPYC).", "single points in four functionals, with PBE0's charges and bond orders, in the DFT code, 2 runs (2 to 6 atoms): 9 to 20 s each on 4 vCPUs (AMD EPYC).", "CCSD(T) in a triple-zeta basis, and MP2 in a quadruple-zeta one, in the DFT code, 2 runs (16 to 20 atoms): 78 to 241 s each on 16 vCPUs (AMD EPYC).", "CCSD(T) in a triple-zeta basis, and MP2 in a quadruple-zeta one, in the DFT code, 2 runs (2 to 6 atoms): 3 to 5 s each on 4 vCPUs (AMD EPYC).", "search for the saddle point, with the learned potential OrbMol-v2 (22 atoms): 521 s on 4 vCPUs (AMD EPYC).", "PBE0-D3(BJ) saddle search and vibrations, in the DFT code (22 atoms): 82 s on 8 vCPUs (AMD EPYC).", "CCSD(T) in a triple-zeta basis, and MP2 in a quadruple-zeta one, in the DFT code (22 atoms): 287 s on 32 vCPUs (AMD EPYC)."]}